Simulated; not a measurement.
{"formula": "Be(H2PO2)2", "space_group": "P4_12_12", "property": "point defect", "of": {"defect": "S on O's site", "site": ["O", "8b", 0.0617, 0.7113, 0.9715]}, "method": {"name": "r²SCAN+rVV10 supercell at one k-point, searched from several starting structures in PBEsol, corrected for its size, and set against HSE06's band edges", "program": "VASP 6.6.1, with our DFT code for the band edges and the permittivity, and pydefect 0.10.1 for the correction"}, "notes": ["Charges from +2 to −2 were calculated, in a supercell of 176 atoms whose images lie 10.0 Å apart. There, at one mean-value k-point, away from Γ, VASP relaxed 17 defect structures with PBEsol, and then, with r²SCAN+rVV10, the best at each charge that the defect held. A relaxation stops, often at its first step in the second functional, once it is predicted to gain under 4 meV more in the first or 8 meV in the second, and that gain is counted. One that runs out of steps may have up to 50 meV left. The size correction (after Kumagai and Oba) uses a static permittivity of 3.9 to 4.2 by axis. Of two sites it is on the one that is lowest at a charge of 0, by 0.01 eV in PBEsol. Its other charges were started only there, and on another site its levels may differ.", "An electron that might trap itself beside it wasn't sought. Only the nearest neighbours are listed, so longer bonds may be left out.", "The remaining notes are on the crystal's structure and ground state.", "The gap in r²SCAN+rVV10 is typically 20 to 30% too narrow, by our tests."], "caution": "Some of these results are doubtful; see the notes after them.", "values": {"stable_charges": null, "transition_levels": null, "formation_energy_with_fermi_level_at_valence_band_top_eV": null, "formation_energy_with_fermi_level_in_mid_gap_eV": null}, "structure": {"cell": {"a": 4.998, "c": 19.024}, "sites": [["Be", "4a", 0.01, 0.01, 0], ["H", "8b", 0.0075, 0.1623, 0.1851], ["H", "8b", 0.018, 0.4378, 0.3543], ["P", "8b", 0.0036, 0.4411, 0.1752], ["O", "8b", 0.0565, 0.2197, 0.9362], ["O", "8b", 0.0617, 0.7113, 0.9715]], "relaxed_in": "r²SCAN+rVV10", "starting_structure": "a measured one from the Crystallography Open Database"}, "ground_state": {"method": "r²SCAN+rVV10", "program": "our DFT code", "energy_above_hull_meV_per_atom": 32, "magnetic_order": "none"}, "notes_on_the_results": {"notes": ["The band edges are HSE06's, by our DFT code, 7.5 eV apart. Aligned by the mean electrostatic potential, HSE06's valence-band top lies 0.71 eV below r²SCAN+rVV10's, and its conduction-band bottom 0.39 eV above r²SCAN+rVV10's, whose gap is 6.42 eV with the supercell's settings. Unless it is said below, a deep level stays put while those edges move, so its depth changes by that edge's shift.", "The defect's levels aren't settled, since at a charge of +2 the whole cell rearranged. Started from the same rearrangement, the perfect supercell gains nothing that matters in PBEsol, so the rearrangement is the defect's own, and reaches too far for this cell.", "The study goes on without counting those runs of the defect, so none of the numbers below is settled. That leaves no calculated state at a charge of +2, though one there may be stable. It may lie far lower, so any formation energy below may be far too high, and any charge beyond those that were calculated is a guess. As the Fermi level rises through the gap, the defect's charge goes from +1 to 0, then −2. (+1/0) lies 1.78 eV above the valence-band top and 5.74 eV below the conduction-band bottom: its hole traps itself on a single S (one with 1 Be and 1 P neighbours). That comes from the closed shell's own orbital, counted from the band edge, which avoids the self-interaction that spreads such a carrier. This level moves with that edge, so HSE06's shift is no part of its depth. (0/−2) lies 6.49 eV above the valence-band top and 1.03 eV below the conduction-band bottom. It takes more than one electron at once (negative U), and there the charge −1 lies 0.17 eV higher.", "At a charge of 0, it has 1 P at 1.98 Å and 1 Be at 2.18 Å, where O had 1 P at 1.51 Å and 1 Be at 1.61 Å, and lies 0.8 Å off the site, and 2 O atoms have moved 0.7 to 0.9 Å off their sites. At a charge of −2, it has 1 Be at 1.98 Å and 1 H at 2.25 Å, where O had 1 P at 1.51 Å and 1 Be at 1.61 Å (of which 1 P is now 2.82 Å away), and lies 1.0 Å off the site, and 3 H atoms have moved 1.2 Å off their sites. At a charge of +1 the defect has the trapped hole. 83% of its orbital is on one S. The S's bond to P, of 1.98 Å, lengthens by 0.08 Å, and its bond to Be, of 2.18 Å, lengthens by 0.27 Å. The S moves 0.22 Å relative to those neighbours.", "Formation energy, not settled: 0.72 eV with the Fermi level in mid-gap (−1.06 eV at the valence-band top and −1.34 eV at the conduction-band bottom), with chemical potentials, counted from the elements at 0 K, of −0.55 eV for S and −3.26 eV for O, in equilibrium with solid PH₃ from our own calculations, solid BeP₂O₆ from the Materials Project, solid Be₃(PO₄)₂·2H₂O from the Materials Project, solid P₁₅H (structure by analogy) and solid PH₃S from our own calculations. By these energies the crystal can't form from H₂ and O₂ at 1000 K and 1 bar (−0.71 eV for H and −1.10 eV for O), so, of the growths that its competing phases allow, the one that needs the least of those gases is taken, whether or not it is the best. Where the energy is below zero, the defect would form until it had moved the Fermi level. These energies put the crystal 32 meV per atom above its competing phases of other formulas, so it is taken as level with them, which narrows the chemical potentials' range or fixes them.", "At a charge of +1 the defect can capture an electron from the conduction-band bottom, which frees 5.74 eV. Its luminescence isn't settled, since its levels aren't, so these numbers are only for information. The atoms then move, by 4.4 amu^½ Å in mass-weighted distance, and give 0.91 eV to phonons, so the emission peaks at 4.83 eV. Of that relaxation, 0.18 eV is the correction for the cell's size, mostly for the ions' polarisation beyond it. The motion and its forces are only those within the cell. By the forces that set off that motion, the phonons' mean energy is 85 meV, and so the Huang–Rhys factor is 11. That makes the band 0.65 eV wide at half its height in the cold, and 0.68 eV at 300 K. The two states' parabolas cross 6.4 eV up, which is the classical barrier to capture without light. Any error in HSE06's gap passes into these energies.", "At a charge of +2 and −2 at least one starting structure didn't settle, or rearranged the whole cell, and is left out.", "These further numbers aren't settled. A state at a charge of +2 isn't counted, since the whole cell rearranged. If it is counted, then by r²SCAN+rVV10's own states, at +2, +1, 0, −1 and −2, without the trapped one, (+2/0) lies 2.08 eV above the valence-band top.", "The remaining notes are on the crystal's structure and ground state.", "Its volume ends 6% smaller than in the measured structure from which it began. The calculation leaves out thermal and zero-point expansion."], "on_the_method": {"known_error": "This sort of defect wasn't checked systematically, but donors' levels deeper than 0.1 eV were 0.4 eV from measured ones on average, and anion vacancies' 0.6 eV; formation energies were 0.5 eV off for Schottky and Frenkel pairs, nearly all in halides, and a like calculation of neutral oxygen vacancies was 0.8 eV off."}}, "run_times": {"this_property": ["Our DFT code, r²SCAN single point (44 atoms, 32 k-points): 18 s on 4 vCPUs (AMD EPYC).", "Our DFT code, r²SCAN single point (44 atoms, 98 k-points): 16 s on 16 vCPUs (AMD EPYC).", "Our DFT code, r²SCAN single point with band energies (44 atoms, 32 k-points, bands at 26 k-points): 21 s on 16 vCPUs (AMD EPYC).", "Our DFT code, r²SCAN single point with band energies (44 atoms, 32 k-points, bands at 3 k-points): 21 s on 4 vCPUs (AMD EPYC).", "Our DFT code, HSE06 single point (44 atoms, 16 k-points): 65 s on 16 vCPUs (Intel Xeon).", "Our DFT code, r²SCAN single point with band energies (44 atoms, 36 k-points, bands at 4 k-points): 23 s on 4 vCPUs (Intel Xeon).", "Our DFT code, r²SCAN DFPT Γ-point phonons, permittivity and Born charges with their ground state (44 atoms, 32 k-points, further k-points of its own for the field's response): 2.6 min on 16 vCPUs (Intel Xeon).", "pydefect, finite-size charge corrections, 21 runs: 2 to 7 s each on 4 vCPUs, summing to 61 s.", "Its runs, timed or not, include those on the perfect crystal, and any on an element, but not those behind its hull of competing phases."]}}